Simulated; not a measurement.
{"subject": "A step of wet etching: the Ge–Si bond of Ge(OSiH₃)₃–SiH₃, attacked in water by H₂O₂, as an oxidant, with 3 further water molecules", "context": "The cluster is a free molecule that stands for one site of SiGe under its native oxide, with no lattice to hold it. The etchant is met in peroxide baths. Clusters and etchants are crossed systematically, so this needn't be a workable etch, and one step's rate isn't a film's etch rate.", "cluster_smiles": "[SiH3][O][Ge:1]([O][SiH3])([O][SiH3])[SiH3:2]", "etchant_smiles": "[OH:3][OH:4]", "numbered_atoms": "1 is the centre, 2 leaves it, and 3 or an atom like it attacks, and parts from 4. Protons on N, O, S and halogens are free to move, so the names are of the starting forms.", "total_charge": 0, "method": {"search": "A learned potential (OrbMol-v2), with a correction for the solvent that we fitted to DFT, searched at random for the complexes, intermediates and saddles, with protons passing directly or by way of the other molecules. It kept only paths on which the named etchant breaks the named bond, though a water may bind the centre too, and which leave the cluster's other bonds whole. So an attack by another of the molecules, on another bond or on a capping group may be faster. Most of that search ran on a quicker network that we taught to copy the potential, which then refined the lowest. A further search sought only a 1,2-shift, in which the oxidant's O binds one end of the bond, and the other end moves on to it as the oxidant splits. All structures are closed shells, so no path by way of radicals, or of the solid's own electrons and holes, was searched.", "structures_and_vibrations": "B3LYP-D4 in PySCF, in a C-PCM continuum of water with SMD's radii (but at least 2 Å for metals), then converged the lowest candidates, followed each saddle downhill to both its ends by relaxations in short steps, and gave the vibrations, by differences of its forces. Its basis is def2-SVP on H to F, and def2-TZVP on heavier atoms without the main groups' f functions, with diffuse functions on N, chalcogens and halogens. Every structure, vibration and energy here is from DFT or beyond. ", "energies": "Final energies are single points by PySCF, in the def2-TZVPD basis with density fitting, in SMD's continuum of water at 25 °C, with SMD18's radii for Br and I and at least 2 Å for each metal. Elements past Kr have def2's scalar-relativistic core potentials, and there is no other relativity, no spin–orbit coupling and no counterpoise correction. The second continuum is C-PCM, with 1.2 times the van der Waals radii (1.32 Å for H, and at least 2.4 Å for metals) and no surface tensions. The values in a vacuum are on the same structures. There most ions with two or more negative charges don't bind their last electrons, which only the basis holds in. CCSD(T) is a composite estimate of its basis limit in a vacuum, with ωB97M-V's solvation energy added: Hartree–Fock in quadruple zeta, MP2's correlation extrapolated from triple and quadruple zeta (both by PySCF), and Psi4's DLPNO-CCSD(T) less its local MP2 in triple zeta, with its normal cut-offs, but for a tight one on pairs and looser ones on triples. The bases are jun-cc-pV(n+d)Z for H, B to F and Al to Cl, cc-pwCVnZ for the d block, and aug-cc-pwCVnZ less its highest diffuse shell for the heavier p block, with core potentials from Cu on. The d block's outer cores and the heavier p block's d shells are correlated, and other cores are frozen. On 14 small reactions of ours, the local approximation was 0.014 eV (0.6% of their mean size) from canonical CCSD(T) on average, and at most 0.04 eV (3%), and bound every complex a little too weakly.", "charges_and_bond_orders": "Charges, Wiberg's bond orders (both in intrinsic atomic orbitals) and frontier levels are ωB97M-V's in SMD. Atoms are numbered by their lines in that point's own structure, and angles are in degrees.", "free_energies": "A free energy adds to each method's energy the zero-point and thermal terms of a rigid rotor and harmonic oscillator, with Grimme's free-rotor entropy for soft modes, at 1 mol/L. Each state is the lowest arrangement that was found for it, with no symmetry number or entropy of conformers, so values are for one bond. Changes of conformer and of hydrogen bonds, the moves of protons away from an intermediate's centre or within the reactants' and products' complexes, and a metal's uptake of water are all taken to be fast.", "barriers_and_rates": "The barrier is the largest rise in free energy along the path, from the separate reactants, their complex, or any intermediate that is reached before that rise's top. B3LYP-D4, with estimated thermal terms, judges which minima off the path are so reached. But where such a minimum seemed deep enough to raise the barrier, and its way in lay within about 30 kJ/mol of that top, ωB97M-V at 25 °C settles it for all methods. Every method's barrier is along the path that is lowest by ωB97M-V, which needn't be its own lowest. Rates are Eyring's, with no tunnelling or recrossing. The continuum is that of pure water at 25 °C at every temperature, which is a rough stand-in for a hot or concentrated bath, and its own entropy is counted in the energy. Bringing molecules together costs a gas's entropy here, so a barrier from the separate reactants probably grows too fast with temperature, by roughly 15 kJ/mol in 100 K, and these rates give no reliable activation energy."}, "known_errors": "These calculations missed their check against measurements, in every method. On 31 measured rates of molecules in water, ωB97M-V's barriers are 13 kJ/mol (17%) off on average, which is over a hundredfold in rate. It orders 49 of 53 clearly different pairs of molecules' rates rightly, but its differences are about as far off as the measured ones are large. Against 19 etch rates of Si, Ge and their compounds, each taken as one site's barrier, it's 27 kJ/mol (30%) off, and orders only 16 of 21 clear pairs rightly, so it doesn't predict selectivities. Its 22 activation energies are 30 kJ/mol (51%) too low on average. No molecule tested an oxidation, fluoride's attack on Si, or any bond of Si or Ge but Si–O, and nothing tested HfO₂, ZrO₂, a low-k film or any III–V compound but AlN. For bonds of Ge, ωB97M-V rightly makes SiGe slower than Si in TMAH, but with a barrier 40 kJ/mol (46%) too high. That of Ge in H₂O₂ is 57 (83%) too high, which wrongly makes it slower than Si there, though it really etches far faster. In our oxidations by peroxides, ωB97M-V is on average 14 kJ/mol (about 12% of the barrier) above CCSD(T) at 100 highest saddles whose O–O is over 1.7 Å, by up to 49, but on average level with it at 292 shorter ones. So a barrier with a long O–O is probably too high, and its choice between two mechanisms with unlike O–O lengths is unreliable. The products' complex is the lowest oxidised form that was found, which may lie further steps beyond the last saddle. In our own tests, three new searches in place of the one, with an earlier and less thorough way of following them up, moved 102 barriers by 4 kJ/mol (6%) on average, 13 of them by over 10, and by at most 26. Converging and vibrating the structures again in a triple-zeta basis on every atom moved 21 smaller cases' barriers by 1.2 kJ/mol (1.4%) on average, and by at most 4. The forces leave out the grid's response. Adding it, on a finer grid, moved 34 structures' free energies by 0.3 kJ/mol on average (0.4% of a typical barrier), and by at most 3.", "separate_reactants": {"about": "The zero of every level is the cluster alone at 1 mol/L, and the etchant together with its waters at 1 mol/L, each in the continuum.", "cluster": {"centre": "Ge3", "centre's_charge": 1.32, "centre's_neighbours": [{"atoms": "Ge3–Si4", "group": "SiH₃, which leaves", "length_ang": 2.385, "bond_order": 0.91, "charge": 0.48}, {"atoms": "Ge3–O2", "group": "O(Si)", "length_ang": 1.792, "bond_order": 0.72, "charge": -0.98, "hydrogen_bonds_accepted": 0, "angle_from_the_leaving_atom": 114}, {"atoms": "Ge3–O5", "group": "O(Si)", "length_ang": 1.792, "bond_order": 0.73, "charge": -0.98, "hydrogen_bonds_accepted": 0, "angle_from_the_leaving_atom": 114}, {"atoms": "Ge3–O7", "group": "O(Si)", "length_ang": 1.791, "bond_order": 0.72, "charge": -0.98, "hydrogen_bonds_accepted": 0, "angle_from_the_leaving_atom": 114}], "highest_filled_eV": -10.519, "lowest_empty_eV": 0.756}, "etchant_with_its_waters": {"molecules": "H₂O₂ + 3 H₂O", "highest_filled_eV": -10.452}}, "mechanism": "oxidation in several steps", "lowest_path_found": [{"point": "the reactants' complex", "molecules": "GeSi₄H₁₂O₃ + H₂O₂ + 3 H₂O", "free_energy_at_25_C_kJ_per_mol": {"ωB97M-V": 26.2, "PBE0-D3(BJ)": 27.7, "r²SCAN-D4": 24.4, "LC-ωPBE-D3(BJ)": 28.1, "ωB97M-V in C-PCM": 28.3}, "energy_without_thermal_terms_by_ωB97M-V_kJ_per_mol": -38.2, "centre": "Ge3", "centre's_charge": 1.3, "centre's_neighbours": [{"atoms": "Ge3–Si8", "group": "SiH₃, which leaves", "length_ang": 2.388, "bond_order": 0.9, "charge": 0.48}, {"atoms": "Ge3–O2", "group": "O(Si)", "length_ang": 1.801, "bond_order": 0.7, "charge": -0.95, "hydrogen_bonds_accepted": 1, "angle_from_the_leaving_atom": 118}, {"atoms": "Ge3–O4", "group": "O(Si)", "length_ang": 1.793, "bond_order": 0.72, "charge": -0.97, "hydrogen_bonds_accepted": 0, "angle_from_the_leaving_atom": 114}, {"atoms": "Ge3–O6", "group": "O(Si)", "length_ang": 1.8, "bond_order": 0.71, "charge": -0.95, "hydrogen_bonds_accepted": 1, "angle_from_the_leaving_atom": 115}]}, {"point": "saddle 1", "what": "Between the two ends of its descents, Si8–O9 forms and H26 moves from O9 to O13.", "unstable_mode_per_cm": "325i", "that_mode_mostly_changes": ["O9–H26", "O13–H26"], "free_energy_at_25_C_kJ_per_mol": {"ωB97M-V": 64.5, "PBE0-D3(BJ)": 57.0, "r²SCAN-D4": 48.4, "LC-ωPBE-D3(BJ)": 67.2, "ωB97M-V in C-PCM": 72.5}, "energy_without_thermal_terms_by_ωB97M-V_kJ_per_mol": -0.7, "note": "By ωB97M-V, with the thermal terms, it lies under a neighbouring minimum, and so is no barrier from that side.", "centre": "Ge3", "centre's_charge": 1.23, "centre's_neighbours": [{"atoms": "Ge3–Si8", "group": "SiH₃(O), which leaves", "length_ang": 2.414, "bond_order": 0.84, "charge": 0.59}, {"atoms": "Ge3–O2", "group": "O(Si)", "length_ang": 1.799, "bond_order": 0.72, "charge": -0.96, "hydrogen_bonds_accepted": 0, "angle_from_the_leaving_atom": 119}, {"atoms": "Ge3–O4", "group": "O(Si)", "length_ang": 1.839, "bond_order": 0.65, "charge": -0.95, "hydrogen_bonds_accepted": 2, "angle_from_the_leaving_atom": 115}, {"atoms": "Ge3–O6", "group": "O(Si)", "length_ang": 1.808, "bond_order": 0.72, "charge": -0.95, "hydrogen_bonds_accepted": 1, "angle_from_the_leaving_atom": 117}], "other_changing_bonds": [{"atoms": "Si8–O9", "length_ang": 2.035, "bond_order": 0.28}, {"atoms": "O9–H26", "length_ang": 1.295, "bond_order": 0.35}, {"atoms": "O13–H26", "length_ang": 1.139, "bond_order": 0.49}]}, {"point": "intermediate 1", "what": "an intermediate with the bond whole", "molecules": "GeSi₄H₁₃O₅⁻ + H₃O⁺ + 2 H₂O", "free_energy_at_25_C_kJ_per_mol": {"ωB97M-V": 68.1, "PBE0-D3(BJ)": 60.7, "r²SCAN-D4": 51.6, "LC-ωPBE-D3(BJ)": 73.1, "ωB97M-V in C-PCM": 78.2}, "energy_without_thermal_terms_by_ωB97M-V_kJ_per_mol": -2.2, "centre": "Ge3", "centre's_charge": 1.21, "centre's_neighbours": [{"atoms": "Ge3–Si8", "group": "SiH₃(O), which leaves", "length_ang": 2.435, "bond_order": 0.8, "charge": 0.63}, {"atoms": "Ge3–O2", "group": "O(Si)", "length_ang": 1.803, "bond_order": 0.71, "charge": -0.96, "hydrogen_bonds_accepted": 0, "angle_from_the_leaving_atom": 119}, {"atoms": "Ge3–O4", "group": "O(Si)", "length_ang": 1.846, "bond_order": 0.64, "charge": -0.95, "hydrogen_bonds_accepted": 2, "angle_from_the_leaving_atom": 116}, {"atoms": "Ge3–O6", "group": "O(Si)", "length_ang": 1.816, "bond_order": 0.71, "charge": -0.95, "hydrogen_bonds_accepted": 1, "angle_from_the_leaving_atom": 117}]}, {"point": "saddle 2", "what": "Between the two ends of its descents, Ge3–Si8 breaks.", "unstable_mode_per_cm": "170i", "that_mode_mostly_changes": ["Ge3–Si8"], "free_energy_at_25_C_kJ_per_mol": {"ωB97M-V": 78.7, "PBE0-D3(BJ)": 74.4, "r²SCAN-D4": 63.2, "LC-ωPBE-D3(BJ)": 94.9, "ωB97M-V in C-PCM": 87.5}, "energy_without_thermal_terms_by_ωB97M-V_kJ_per_mol": 17.9, "centre": "Ge3", "centre's_charge": 1.07, "centre's_neighbours": [{"atoms": "Ge3–Si8", "group": "SiH₃(O), which leaves", "length_ang": 2.657, "bond_order": 0.56, "charge": 0.75}, {"atoms": "Ge3–O2", "group": "O(Si)", "length_ang": 1.893, "bond_order": 0.6, "charge": -0.95, "hydrogen_bonds_accepted": 2, "angle_from_the_leaving_atom": 119}, {"atoms": "Ge3–O4", "group": "O(Si)", "length_ang": 1.838, "bond_order": 0.69, "charge": -0.98, "hydrogen_bonds_accepted": 0, "angle_from_the_leaving_atom": 115}, {"atoms": "Ge3–O6", "group": "O(Si)", "length_ang": 1.831, "bond_order": 0.71, "charge": -0.97, "hydrogen_bonds_accepted": 0, "angle_from_the_leaving_atom": 124}], "other_imaginary_modes_counted_as_real_per_cm": ["4i"]}, {"point": "intermediate 2", "what": "an intermediate with the bond broken and nothing in its place", "molecules": "GeSi₃H₉O₃⁻ + SiH₄O₂ + H₃O⁺ + 2 H₂O", "free_energy_at_25_C_kJ_per_mol": {"ωB97M-V": 4.1, "PBE0-D3(BJ)": 13.4, "r²SCAN-D4": 1.6, "LC-ωPBE-D3(BJ)": 35.3, "ωB97M-V in C-PCM": 6.8}, "energy_without_thermal_terms_by_ωB97M-V_kJ_per_mol": -59.7, "centre": "Ge3", "centre's_charge": 0.86, "centre's_neighbours": [{"atoms": "Ge3–Si8", "group": "SiH₃(O), which leaves", "length_ang": 4.338, "bond_order": 0, "charge": 1.02}, {"atoms": "Ge3–O2", "group": "O(Si)", "length_ang": 1.971, "bond_order": 0.56, "charge": -0.94, "hydrogen_bonds_accepted": 1, "angle_from_the_leaving_atom": 98}, {"atoms": "Ge3–O4", "group": "O(Si)", "length_ang": 1.884, "bond_order": 0.67, "charge": -0.97, "hydrogen_bonds_accepted": 0, "angle_from_the_leaving_atom": 165}, {"atoms": "Ge3–O6", "group": "O(Si)", "length_ang": 1.936, "bond_order": 0.61, "charge": -0.95, "hydrogen_bonds_accepted": 1, "angle_from_the_leaving_atom": 74}]}, {"point": "saddle 3", "what": "Between the two ends of its descents, Ge3–O9 forms, O9–O10 breaks and H33 moves from O13 to O10.", "unstable_mode_per_cm": "386i", "that_mode_mostly_changes": ["O9–O10", "Ge3–O9"], "free_energy_at_25_C_kJ_per_mol": {"ωB97M-V": 59.8, "PBE0-D3(BJ)": 52.8, "r²SCAN-D4": 15.9, "LC-ωPBE-D3(BJ)": 98.6, "ωB97M-V in C-PCM": 58.5}, "energy_without_thermal_terms_by_ωB97M-V_kJ_per_mol": 0.6, "centre": "Ge3", "centre's_charge": 1.0, "centre's_neighbours": [{"atoms": "Ge3–Si8", "group": "SiH₃(O), which leaves", "length_ang": 3.047, "bond_order": 0.18, "charge": 0.92}, {"atoms": "Ge3–O2", "group": "O(Si)", "length_ang": 1.884, "bond_order": 0.63, "charge": -0.96, "hydrogen_bonds_accepted": 1, "angle_from_the_leaving_atom": 122}, {"atoms": "Ge3–O4", "group": "O(Si)", "length_ang": 1.885, "bond_order": 0.63, "charge": -0.96, "hydrogen_bonds_accepted": 1, "angle_from_the_leaving_atom": 109}, {"atoms": "Ge3–O6", "group": "O(Si)", "length_ang": 1.87, "bond_order": 0.64, "charge": -0.98, "hydrogen_bonds_accepted": 0, "angle_from_the_leaving_atom": 133}, {"atoms": "Ge3–O9", "group": "O(O)(Si)", "length_ang": 2.445, "bond_order": 0.23, "charge": -0.55, "hydrogen_bonds_accepted": 0, "angle_from_the_leaving_atom": 34}], "other_changing_bonds": [{"atoms": "O9–O10", "length_ang": 1.619, "bond_order": 0.82}], "other_imaginary_modes_counted_as_real_per_cm": ["3i"]}, {"point": "the products' complex", "molecules": "GeSi₄H₁₄O₅ + 3 H₂O", "free_energy_at_25_C_kJ_per_mol": {"ωB97M-V": -416.3, "PBE0-D3(BJ)": -394.2, "r²SCAN-D4": -415.6, "LC-ωPBE-D3(BJ)": -410.8, "ωB97M-V in C-PCM": -417.1}, "energy_without_thermal_terms_by_ωB97M-V_kJ_per_mol": -484.9, "centre": "Ge3", "centre's_charge": 1.73, "centre's_neighbours": [{"atoms": "Ge3–Si8", "group": "SiH₃(O), which leaves", "length_ang": 3.101, "bond_order": 0, "charge": 1.02}, {"atoms": "Ge3–O2", "group": "O(Si)", "length_ang": 1.784, "bond_order": 0.72, "charge": -0.97, "hydrogen_bonds_accepted": 0}, {"atoms": "Ge3–O4", "group": "O(Si)", "length_ang": 1.803, "bond_order": 0.66, "charge": -0.96, "hydrogen_bonds_accepted": 1}, {"atoms": "Ge3–O6", "group": "O(Si)", "length_ang": 1.844, "bond_order": 0.59, "charge": -0.99, "hydrogen_bonds_accepted": 0}, {"atoms": "Ge3–O9", "group": "O(Si)", "length_ang": 1.785, "bond_order": 0.72, "charge": -0.97, "hydrogen_bonds_accepted": 0}, {"atoms": "Ge3–O10", "group": "OH₂", "length_ang": 2.022, "bond_order": 0.4, "charge": -0.7, "hydrogen_bonds_accepted": 0}], "imaginary_modes_counted_as_real_per_cm": ["50i"]}], "barrier": {"at_25_C_kJ_per_mol": {"ωB97M-V": 78.7, "PBE0-D3(BJ)": 74.4, "r²SCAN-D4": 63.2, "LC-ωPBE-D3(BJ)": 98.6, "ωB97M-V in C-PCM": 87.5}, "range_over_the_methods_kJ_per_mol": 35.4, "that_range_as_percent_of_ωB97M-V's_barrier": 45, "by_ωB97M-V_it_runs": "from the separate reactants to saddle 2", "its_parts_by_ωB97M-V_kJ_per_mol": {"energy_in_a_vacuum": 3.4, "the_continuum": 14.5, "zero_point_energy": 5.4, "thermal_enthalpy": -3.3, "minus_T_times_entropy": 58.7}, "the_same_rise_by_the_structures'_B3LYP-D4_kJ_per_mol": 71.9}, "rates": [{"celsius": 25, "barrier_by_ωB97M-V_kJ_per_mol": 78.7, "log10_of_the_rate_per_second_with_1_mol_per_L_of_etchant": {"ωB97M-V": -1.0, "PBE0-D3(BJ)": -0.2, "r²SCAN-D4": 1.7, "LC-ωPBE-D3(BJ)": -4.5, "ωB97M-V in C-PCM": -2.5}, "log10_of_the_dilute_rate_constant_from_the_separate_reactants_by_ωB97M-V_L_per_mol_s": -1.0}, {"celsius": 80, "barrier_by_ωB97M-V_kJ_per_mol": 89.7, "log10_of_the_rate_per_second_with_1_mol_per_L_of_etchant": {"ωB97M-V": -0.4, "PBE0-D3(BJ)": 0.2, "r²SCAN-D4": 1.9, "LC-ωPBE-D3(BJ)": -3.4, "ωB97M-V in C-PCM": -1.7}}], "other_minima": [{"point": "intermediate 3", "what": "an intermediate with the bond broken and nothing in its place", "molecules": "GeSi₃H₁₀O₃ + SiH₄O + H₂O₂ + 2 H₂O", "free_energy_at_25_C_kJ_per_mol": {"ωB97M-V": -6.4, "PBE0-D3(BJ)": 9.3, "r²SCAN-D4": 3.4, "LC-ωPBE-D3(BJ)": 26.8, "ωB97M-V in C-PCM": -6.0}, "energy_without_thermal_terms_by_ωB97M-V_kJ_per_mol": -71.8, "centre": "Ge3", "centre's_charge": 0.92, "centre's_neighbours": [{"atoms": "Ge3–Si8", "group": "SiH₃(O), which leaves", "length_ang": 4.115, "bond_order": 0, "charge": 1.02}, {"atoms": "Ge3–O2", "group": "O(Si)", "length_ang": 1.863, "bond_order": 0.71, "charge": -0.97, "hydrogen_bonds_accepted": 0, "angle_from_the_leaving_atom": 117}, {"atoms": "Ge3–O4", "group": "O(Si)", "length_ang": 1.889, "bond_order": 0.69, "charge": -0.96, "hydrogen_bonds_accepted": 1, "angle_from_the_leaving_atom": 128}, {"atoms": "Ge3–O6", "group": "OH(Si)", "length_ang": 2.182, "bond_order": 0.36, "charge": -0.82, "hydrogen_bonds_accepted": 0, "angle_from_the_leaving_atom": 56}]}, {"point": "intermediate 4", "what": "an intermediate with the bond broken and nothing in its place", "molecules": "GeSi₃H₁₀O₃ + SiH₄O₂ + 3 H₂O", "free_energy_at_25_C_kJ_per_mol": {"ωB97M-V": -1.0, "PBE0-D3(BJ)": 12.4, "r²SCAN-D4": 5.6, "LC-ωPBE-D3(BJ)": 32.6, "ωB97M-V in C-PCM": -1.0}, "energy_without_thermal_terms_by_ωB97M-V_kJ_per_mol": -65.3, "centre": "Ge3", "centre's_charge": 0.91, "centre's_neighbours": [{"atoms": "Ge3–Si8", "group": "SiH₃(O), which leaves", "length_ang": 5.314, "bond_order": 0, "charge": 1.02}, {"atoms": "Ge3–O2", "group": "O(Si)", "length_ang": 1.867, "bond_order": 0.7, "charge": -0.97, "hydrogen_bonds_accepted": 0, "angle_from_the_leaving_atom": 95}, {"atoms": "Ge3–O4", "group": "O(Si)", "length_ang": 1.9, "bond_order": 0.67, "charge": -0.96, "hydrogen_bonds_accepted": 1, "angle_from_the_leaving_atom": 46}, {"atoms": "Ge3–O6", "group": "OH(Si)", "length_ang": 2.11, "bond_order": 0.42, "charge": -0.83, "hydrogen_bonds_accepted": 0, "angle_from_the_leaving_atom": 46}]}], "ways_into_side_wells": [{"from": "an intermediate with the bond broken and nothing in its place", "to": "an intermediate with the bond broken and nothing in its place", "point": "saddle 4", "what": "Between the two ends of its descents, H33 moves from O6 to O13.", "unstable_mode_per_cm": "567i", "that_mode_mostly_changes": ["O6–H33", "O13–H33"], "free_energy_at_25_C_kJ_per_mol": {"ωB97M-V": 10.5, "PBE0-D3(BJ)": 25.4, "r²SCAN-D4": 15.2, "LC-ωPBE-D3(BJ)": 40.1, "ωB97M-V in C-PCM": 14.0}, "energy_without_thermal_terms_by_ωB97M-V_kJ_per_mol": -49.1, "centre": "Ge3", "centre's_charge": 0.88, "centre's_neighbours": [{"atoms": "Ge3–Si8", "group": "SiH₃(O)(O), which leaves", "length_ang": 4.015, "bond_order": 0, "charge": 0.98}, {"atoms": "Ge3–O2", "group": "O(Si)", "length_ang": 1.923, "bond_order": 0.63, "charge": -0.96, "hydrogen_bonds_accepted": 1, "angle_from_the_leaving_atom": 69}, {"atoms": "Ge3–O4", "group": "O(Si)", "length_ang": 1.873, "bond_order": 0.69, "charge": -0.98, "hydrogen_bonds_accepted": 0, "angle_from_the_leaving_atom": 147}, {"atoms": "Ge3–O6", "group": "O(Si)", "length_ang": 2.049, "bond_order": 0.49, "charge": -0.89, "hydrogen_bonds_accepted": 1, "angle_from_the_leaving_atom": 63}], "other_changing_bonds": [{"atoms": "O6–H33", "length_ang": 1.216, "bond_order": 0.41}, {"atoms": "O13–H33", "length_ang": 1.202, "bond_order": 0.43}]}, {"from": "an intermediate with the bond broken and nothing in its place", "to": "intermediate 3", "point": "saddle 5", "what": "Between the two ends of its descents, Si8–O10 breaks, H29 moves from O11 to O4 and H32 moves from O13 to O10.", "unstable_mode_per_cm": "199i", "that_mode_mostly_changes": ["O10–H32", "O13–H32"], "free_energy_at_25_C_kJ_per_mol": {"ωB97M-V": 27.5, "PBE0-D3(BJ)": 39.6, "r²SCAN-D4": 28.6, "LC-ωPBE-D3(BJ)": 55.0, "ωB97M-V in C-PCM": 30.6}, "energy_without_thermal_terms_by_ωB97M-V_kJ_per_mol": -32.8, "centre": "Ge3", "centre's_charge": 0.9, "centre's_neighbours": [{"atoms": "Ge3–Si8", "group": "SiH₃(O)(O), which leaves", "length_ang": 3.96, "bond_order": 0, "charge": 0.99}, {"atoms": "Ge3–O2", "group": "O(Si)", "length_ang": 1.864, "bond_order": 0.7, "charge": -0.97, "hydrogen_bonds_accepted": 0, "angle_from_the_leaving_atom": 139}, {"atoms": "Ge3–O4", "group": "OH(Si)", "length_ang": 2.105, "bond_order": 0.43, "charge": -0.84, "hydrogen_bonds_accepted": 0, "angle_from_the_leaving_atom": 61}, {"atoms": "Ge3–O6", "group": "O(Si)", "length_ang": 1.917, "bond_order": 0.65, "charge": -0.95, "hydrogen_bonds_accepted": 1, "angle_from_the_leaving_atom": 66}], "other_changing_bonds": [{"atoms": "O4–H29", "length_ang": 1.064, "bond_order": 0.58}, {"atoms": "Si8–O10", "length_ang": 1.95, "bond_order": 0.38}, {"atoms": "O10–H32", "length_ang": 1.316, "bond_order": 0.33}, {"atoms": "O11–H29", "length_ang": 1.431, "bond_order": 0.25}, {"atoms": "O13–H32", "length_ang": 1.124, "bond_order": 0.51}]}], "net_reaction": {"about": "That bond's reaction with the neutral reagent, between separate molecules in the continuum with no explicit water, each at 1 mol/L but for water, which is pure. The path's own products may differ from these, as by taking up water. Against eight measured equilibria, ωB97M-V's net reactions are 28 kJ/mol (109%) too favourable for the four in which HF replaces a borate's OH, and 6 (47%) off on average for the rest.", "smiles": "OO + [SiH3][O][Ge]([SiH3])([O][SiH3])[O][SiH3] >> O + [SiH3][O][Ge]([O][SiH3])([O][SiH3])[O][SiH3]", "free_energy_at_25_C_kJ_per_mol": {"ωB97M-V": -431.9, "PBE0-D3(BJ)": -413.7, "r²SCAN-D4": -426.0, "LC-ωPBE-D3(BJ)": -429.0, "CCSD(T)": -442.5, "ωB97M-V in C-PCM": -435.2}, "energy_without_thermal_terms_by_ωB97M-V_kJ_per_mol": -444.8}, "other_saddles_or_held_points": {"about": "These are the structures' own B3LYP-D4 energies, with no thermal terms, above the reactants' complex. None is on the paths above.", "list": [{"between": ["intermediate 3", "an intermediate with the bond broken and nothing in its place"], "is_a_saddle": true, "energy_kJ_per_mol": -41.4, "changing_bonds_ang": ["O–H 1.24", "O–H 1.18"]}, {"between": ["intermediate 4", "intermediate 2"], "is_a_saddle": true, "energy_kJ_per_mol": -38.7, "changing_bonds_ang": ["O–H 1.22", "O–H 1.19"]}, {"between": ["intermediate 4", "an intermediate with the bond broken and nothing in its place"], "is_a_saddle": false, "energy_kJ_per_mol": -13.5, "changing_bonds_ang": ["Si–O 3.37"]}, {"between": ["intermediate 3", "an intermediate with the bond broken and nothing in its place"], "is_a_saddle": true, "energy_kJ_per_mol": 11.6, "changing_bonds_ang": ["O–H 1.16", "O–H 1.50", "Si–O 1.94", "O–H 1.36", "O–H 1.27", "O–H 1.10", "O–H 1.04"]}, {"between": ["the products' complex", "an intermediate with the bond broken and nothing in its place"], "is_a_saddle": true, "energy_kJ_per_mol": 19.4, "changing_bonds_ang": ["Ge–O 2.41", "O–O 1.67", "O–H 1.04", "O–H 1.50"]}, {"between": ["the products' complex", "intermediate 4"], "is_a_saddle": true, "energy_kJ_per_mol": 26.3, "changing_bonds_ang": ["O–H 1.47", "Ge–O 2.34", "O–O 1.64", "O–H 1.43", "O–H 1.06", "O–H 1.05"]}, {"between": ["the products' complex", "an adduct"], "is_a_saddle": true, "energy_kJ_per_mol": 75.1, "changing_bonds_ang": ["Ge–Si 2.43", "Si–O 2.23", "O–O 1.51", "O–H 1.55", "O–H 1.03"]}]}, "starts_in_the_search": 14553, "series": ["Ge–SiH₃, with SiH₃ or OSiH₃ on the centre, in which what changes is the number of OSiH₃ groups on the centre", "Ge(OSiH₃)₃–SiH₃ with each etchant"], "structures_ang": {"the separate cluster": ["Si 1.495 2.131 0.821", "O 0.107 1.629 0.078", "Ge -0.365 0.129 -0.781", "Si -1.380 0.503 -2.906", "O 1.141 -0.840 -0.841", "Si 1.688 -2.149 0.005", "O -1.405 -0.743 0.388", "Si -1.867 -0.461 1.949", "H 1.177 3.388 1.539", "H 1.975 1.112 1.787", "H 2.562 2.386 -0.178", "H -0.365 1.160 -3.760", "H -1.772 -0.821 -3.437", "H -2.553 1.374 -2.676", "H 0.929 -3.369 -0.365", "H 3.117 -2.330 -0.344", "H 1.557 -1.927 1.466", "H -2.783 0.704 2.022", "H -0.687 -0.199 2.810", "H -2.570 -1.675 2.423"], "the reactants' complex": ["Si -1.171 0.030 2.514", "O -0.549 -0.408 1.041", "Ge -1.122 -0.397 -0.666", "O -1.089 -2.138 -1.095", "Si -0.766 -3.549 -0.307", "O 0.288 0.227 -1.594", "Si 1.412 -0.555 -2.533", "Si -3.208 0.666 -1.139", "O -0.954 2.566 -0.245", "O -0.167 2.902 -1.405", "O 2.991 1.341 0.452", "O 1.021 2.889 1.497", "O 2.154 -1.133 1.251", "H -0.024 0.220 3.431", "H -2.055 -1.043 3.030", "H -1.945 1.287 2.396", "H -1.552 -3.647 0.948", "H 0.678 -3.649 0.023", "H -1.141 -4.658 -1.215", "H 0.766 -1.156 -3.724", "H 2.099 -1.618 -1.763", "H 2.388 0.473 -2.959", "H -3.698 1.258 0.122", "H -4.122 -0.400 -1.612", "H -2.971 1.672 -2.193", "H -0.281 2.668 0.492", "H 0.163 2.009 -1.668", "H 3.870 1.521 0.815", "H 2.780 0.413 0.724", "H 0.920 2.673 2.436", "H 1.766 2.320 1.170", "H 2.321 -1.841 0.610", "H 1.194 -0.945 1.166"], "saddle 1": ["Si 2.679 2.578 1.305", "O 1.759 1.658 0.297", "Ge 0.607 0.282 0.412", "O -0.915 1.109 -0.202", "Si -1.123 2.726 -0.551", "O 1.090 -0.710 -1.021", "Si 1.644 -0.256 -2.518", "Si 0.381 -0.872 2.521", "O -1.534 -1.246 1.944", "O -2.444 -0.126 1.878", "O -2.326 -0.696 -1.802", "O 0.450 -3.374 -0.625", "O -1.984 -2.598 -0.028", "H 4.064 2.048 1.362", "H 2.106 2.584 2.675", "H 2.705 3.962 0.774", "H -0.764 3.559 0.621", "H -0.300 3.126 -1.714", "H -2.559 2.899 -0.869", "H 0.872 0.903 -3.027", "H 3.081 0.104 -2.456", "H 1.461 -1.420 -3.415", "H -0.220 -0.036 3.588", "H 0.385 -2.357 2.506", "H 1.855 -0.633 2.827", "H -1.785 -1.980 0.906", "H -2.124 0.379 1.096", "H -3.240 -0.386 -1.892", "H -1.862 0.006 -1.292", "H 0.540 -3.853 -1.463", "H 0.781 -2.464 -0.807", "H -1.090 -2.993 -0.281", "H -2.189 -1.923 -0.751"], "intermediate 1": ["Si 2.665 2.563 1.307", "O 1.739 1.666 0.285", "Ge 0.591 0.280 0.402", "O -0.926 1.100 -0.255", "Si -1.143 2.715 -0.597", "O 1.105 -0.707 -1.032", "Si 1.707 -0.233 -2.503", "Si 0.340 -0.884 2.526", "O -1.485 -1.222 2.012", "O -2.361 -0.069 1.955", "O -2.378 -0.725 -1.744", "O 0.404 -3.344 -0.669", "O -1.978 -2.602 -0.026", "H 4.035 1.999 1.393", "H 2.069 2.590 2.668", "H 2.739 3.944 0.774", "H -0.810 3.547 0.584", "H -0.308 3.133 -1.746", "H -2.576 2.880 -0.937", "H 0.950 0.930 -3.026", "H 3.141 0.128 -2.393", "H 1.557 -1.386 -3.422", "H -0.153 -0.019 3.631", "H 0.371 -2.375 2.554", "H 1.839 -0.661 2.757", "H -1.794 -2.050 0.852", "H -2.100 0.375 1.118", "H -3.297 -0.420 -1.798", "H -1.890 -0.010 -1.272", "H 0.469 -3.819 -1.512", "H 0.756 -2.439 -0.847", "H -1.069 -2.982 -0.300", "H -2.207 -1.903 -0.738"], "saddle 2": ["Si -2.417 -2.034 1.251", "O -1.453 -0.926 0.482", "Ge 0.242 -1.159 -0.328", "O 1.283 -0.614 1.085", "Si 2.317 0.613 1.404", "O 0.407 -2.965 -0.080", "Si 1.333 -3.896 0.910", "Si 0.736 0.090 -2.622", "O -0.912 0.789 -2.385", "O -2.002 -0.133 -2.160", "O -1.523 1.630 1.423", "O 1.027 4.041 -0.807", "O -1.241 2.808 -0.802", "H -3.596 -1.299 1.773", "H -1.706 -2.677 2.382", "H -2.877 -3.084 0.309", "H 1.930 1.287 2.670", "H 3.704 0.098 1.543", "H 2.303 1.623 0.311", "H 1.086 -5.316 0.553", "H 0.986 -3.700 2.341", "H 2.780 -3.604 0.735", "H 2.141 -0.198 -2.148", "H 1.021 1.437 -3.225", "H 0.468 -0.968 -3.625", "H -2.386 1.792 1.836", "H -2.028 -0.245 -1.180", "H -1.377 2.370 0.129", "H -1.531 0.678 1.149", "H 1.701 3.417 -0.486", "H 1.067 4.791 -0.191", "H -1.130 2.039 -1.461", "H -0.353 3.314 -0.784"], "intermediate 2": ["Si -2.255 2.206 -0.868", "O -1.722 0.741 -0.329", "Ge -1.005 -0.727 -1.433", "O -0.668 0.493 -2.828", "Si -0.878 0.624 -4.435", "O 0.778 -0.513 -0.709", "Si 1.893 0.643 -1.077", "Si -0.640 -3.713 1.692", "O -0.071 -2.126 1.907", "O 1.247 -2.034 1.308", "O 0.834 1.776 2.677", "O 2.601 -0.237 2.957", "O -1.149 0.307 2.055", "H -3.199 2.053 -2.003", "H -2.977 2.852 0.260", "H -1.153 3.110 -1.281", "H -1.682 -0.505 -4.984", "H -1.585 1.891 -4.764", "H 0.432 0.636 -5.143", "H 3.049 0.448 -0.163", "H 1.369 2.017 -0.873", "H 2.387 0.524 -2.472", "H -1.966 -3.655 2.342", "H 0.278 -4.649 2.374", "H -0.731 -4.016 0.249", "H -0.780 -0.620 2.044", "H 1.067 -1.442 0.489", "H 1.091 2.355 1.942", "H 1.569 1.109 2.766", "H 3.470 -0.081 2.557", "H 2.178 -0.920 2.387", "H -0.360 0.932 2.299", "H -1.421 0.519 1.054"], "saddle 3": ["Si 2.095 2.418 0.576", "O 1.154 1.247 -0.100", "Ge -0.491 0.578 0.528", "O 0.120 -1.174 0.857", "Si 1.075 -1.702 2.091", "O -0.203 1.206 2.265", "Si -1.120 1.828 3.463", "Si -2.973 0.424 -1.233", "O -1.333 0.392 -1.760", "O -1.327 0.126 -3.357", "O -0.682 -2.890 -1.029", "O 2.327 -0.405 -1.866", "O 0.452 -1.721 -2.977", "H 3.113 2.803 -0.436", "H 1.302 3.623 0.929", "H 2.808 1.947 1.790", "H 2.299 -0.873 2.235", "H 0.354 -1.713 3.389", "H 1.482 -3.095 1.771", "H -1.248 0.862 4.587", "H -0.494 3.070 3.989", "H -2.490 2.162 2.985", "H -3.756 0.205 -2.472", "H -3.367 1.733 -0.666", "H -3.291 -0.671 -0.291", "H 1.239 -1.212 -2.535", "H -0.900 0.958 -3.634", "H -0.341 -3.773 -0.818", "H -0.400 -2.300 -0.276", "H 2.919 -0.981 -1.357", "H 1.902 0.199 -1.197", "H 0.003 -2.265 -2.216", "H -0.227 -1.008 -3.232"], "the products' complex": ["Si -3.292 -0.936 -0.785", "O -1.992 -0.844 0.235", "Ge -0.419 -0.043 -0.025", "O 0.976 -0.971 -0.692", "Si 1.380 -2.575 -0.617", "O -0.876 0.659 -1.668", "Si -0.228 0.410 -3.152", "Si -0.111 3.042 -0.006", "O -0.103 1.551 0.711", "O 0.087 -0.848 1.759", "O 3.226 0.662 -0.187", "O -1.686 -0.255 3.644", "O 2.465 0.080 2.393", "H -4.287 -1.791 -0.092", "H -3.892 0.397 -1.033", "H -2.934 -1.565 -2.079", "H 0.164 -3.404 -0.436", "H 2.318 -2.822 0.504", "H 2.043 -2.922 -1.895", "H -0.261 -1.023 -3.545", "H -1.042 1.181 -4.126", "H 1.177 0.886 -3.235", "H -1.461 3.421 -0.487", "H 0.855 3.117 -1.129", "H 0.306 3.997 1.050", "H 0.993 -0.521 2.060", "H -0.569 -0.620 2.482", "H 3.078 1.582 -0.455", "H 2.462 0.167 -0.551", "H -1.699 0.700 3.817", "H -2.573 -0.453 3.301", "H 2.825 0.336 1.507", "H 3.071 -0.596 2.731"], "intermediate 3": ["Si -1.604 0.119 -3.888", "O -1.426 0.171 -2.266", "Ge -0.822 -0.882 -0.852", "O -2.136 -0.262 0.356", "Si -3.190 1.002 0.245", "O 0.436 0.826 -0.340", "Si 0.854 2.072 -1.386", "Si 3.251 -1.105 -0.305", "O 1.850 0.846 2.790", "O 0.559 1.166 2.242", "O 2.564 -1.163 1.199", "O -1.062 -0.875 2.744", "O 0.681 -2.849 1.945", "H -3.044 0.045 -4.252", "H -1.031 1.347 -4.498", "H -0.915 -1.062 -4.477", "H -4.223 0.768 -0.796", "H -2.496 2.280 -0.052", "H -3.870 1.131 1.560", "H 1.933 2.840 -0.723", "H 1.343 1.452 -2.633", "H -0.296 2.960 -1.658", "H 3.630 0.304 -0.557", "H 4.471 -1.951 -0.349", "H 2.308 -1.575 -1.348", "H 2.175 0.120 2.184", "H -1.680 -0.929 3.489", "H 1.886 -1.863 1.444", "H 0.529 0.963 0.659", "H 0.014 -2.224 2.319", "H -0.041 0.438 2.582", "H -1.605 -0.701 1.930", "H 0.958 -3.407 2.689"], "intermediate 4": ["Si -0.593 -0.166 -4.415", "O -0.438 -0.224 -2.793", "Ge -0.285 -1.427 -1.374", "O -1.459 -0.418 -0.273", "Si -2.392 0.886 -0.659", "O 1.369 -0.267 -0.764", "Si 2.037 1.036 -1.585", "Si 0.404 2.304 2.347", "O 0.879 0.762 2.859", "O -0.120 0.263 3.789", "O 0.639 -3.294 1.729", "O 2.275 -1.135 1.414", "O -1.355 -1.447 2.183", "H 0.253 0.928 -4.959", "H -0.175 -1.444 -5.054", "H -2.004 0.102 -4.802", "H -1.586 2.089 -0.983", "H -3.291 0.596 -1.805", "H -3.234 1.194 0.526", "H 3.227 1.442 -0.800", "H 1.075 2.154 -1.652", "H 2.448 0.619 -2.942", "H 1.463 2.653 1.376", "H 0.383 3.228 3.502", "H -0.930 2.232 1.719", "H -2.239 -1.723 2.470", "H -0.617 -0.396 3.212", "H 1.763 -1.978 1.534", "H 0.477 -3.684 0.855", "H 1.855 -0.504 2.039", "H 1.792 -0.615 0.128", "H -0.152 -2.727 1.899", "H -1.469 -1.041 1.278"], "saddle 4": ["Si 2.171 2.758 -0.176", "O 1.695 1.238 0.249", "Ge 1.264 -0.244 -0.898", "O 1.425 0.842 -2.415", "Si 0.739 1.165 -3.857", "O -0.748 0.089 -0.698", "Si -1.591 1.522 -0.637", "Si -0.324 -0.726 2.758", "O -1.167 -3.240 2.851", "O -1.646 -1.906 2.530", "O 1.173 0.754 2.792", "O -0.089 -3.792 -0.903", "O -1.878 -1.979 -0.158", "H 1.132 3.492 -0.940", "H 3.427 2.750 -0.969", "H 2.422 3.501 1.088", "H 0.494 2.625 -3.999", "H 1.637 0.743 -4.968", "H -0.560 0.459 -4.027", "H -3.025 1.182 -0.472", "H -1.148 2.361 0.499", "H -1.399 2.278 -1.897", "H -0.087 -0.871 4.207", "H -1.229 0.348 2.298", "H 0.646 -1.369 1.851", "H -1.901 -2.016 0.839", "H -1.251 -2.705 -0.451", "H 0.945 1.587 3.237", "H -0.248 -4.179 -1.779", "H 1.410 0.997 1.843", "H 0.724 -3.269 -1.007", "H -1.677 -3.449 3.654", "H -1.335 -0.945 -0.445"], "saddle 5": ["Si 0.779 0.279 -4.140", "O 1.301 0.299 -2.594", "Ge 1.160 -0.562 -0.946", "O 1.580 1.345 -0.159", "Si 1.907 2.718 -1.071", "O -0.730 -0.318 -0.742", "Si -1.768 0.909 -1.113", "Si 0.042 0.241 2.766", "O -2.539 -0.691 3.479", "O -1.261 -1.187 3.017", "O 1.292 1.462 2.314", "O 0.211 -4.048 0.562", "O -1.643 -2.198 0.832", "H 0.336 1.638 -4.546", "H -0.359 -0.661 -4.325", "H 1.877 -0.142 -5.052", "H 3.133 2.521 -1.871", "H 0.766 3.075 -1.937", "H 2.127 3.798 -0.078", "H -3.127 0.503 -0.672", "H -1.400 2.172 -0.429", "H -1.795 1.164 -2.576", "H 0.113 0.445 4.233", "H -0.990 0.990 2.018", "H 0.793 -0.903 2.178", "H -2.617 -1.115 4.352", "H -0.976 -2.947 0.729", "H 2.154 1.343 2.742", "H 1.499 1.430 0.898", "H -0.001 -4.739 -0.086", "H 0.972 -3.578 0.181", "H -1.499 -1.760 1.857", "H -1.337 -1.484 0.181"]}, "run_times": ["search by a learned potential (OrbMol-v2) plus a model of solvation, 3 runs (33 atoms): 419 to 1,100 s each on 32 vCPUs (AMD EPYC, Intel Xeon).", "convergence of saddles, with the descents to their ends, by B3LYP-D4 in C-PCM water, in PySCF, 14 runs (33 atoms): 538 to 1,778 s each on 16 vCPUs (AMD EPYC, Intel Xeon).", "relaxation of the lowest candidates by B3LYP-D4 in C-PCM water, in PySCF, 7 runs (33 atoms): 92 to 887 s each on 16 vCPUs (AMD EPYC, Intel Xeon).", "vibrations by B3LYP-D4 in C-PCM water, in PySCF, 11 runs (33 atoms): 929 to 1,539 s each on 32 vCPUs (AMD EPYC, Intel Xeon).", "def2-TZVPD single points in PySCF, in four functionals in SMD water, and in ωB97M-V also in C-PCM and a vacuum, 15 runs (33 atoms): 811 to 1,324 s each on 8 vCPUs (AMD EPYC, Intel Xeon).", "search by a learned potential (OrbMol-v2) plus a model of solvation, 4 runs (13 to 21 atoms): 121 to 339 s each on 16 vCPUs (AMD EPYC, Intel Xeon).", "relaxation of the lowest candidates by B3LYP-D4 in C-PCM water, in PySCF, 2 runs (20 to 21 atoms): 308 to 391 s each on 8 vCPUs (AMD EPYC).", "vibrations by B3LYP-D4 in C-PCM water, in PySCF, 2 runs (20 to 21 atoms): 484 to 578 s each on 16 vCPUs (AMD EPYC, Intel Xeon).", "relaxation of the lowest candidates by B3LYP-D4 in C-PCM water, in PySCF, 3 runs (3 to 13 atoms): 17 to 130 s each on 4 vCPUs (AMD EPYC).", "vibrations by B3LYP-D4 in C-PCM water, in PySCF, 3 runs (3 to 13 atoms): 7 to 184 s each on 4 vCPUs (AMD EPYC, Intel Xeon).", "search by a learned potential (OrbMol-v2) plus a model of solvation, 2 runs (3 to 4 atoms): 10 to 60 s each on 4 vCPUs (AMD EPYC).", "def2-TZVPD single points in PySCF, in four functionals in SMD water, and in ωB97M-V also in C-PCM and a vacuum, 5 runs (3 to 21 atoms): 18 to 504 s each on 4 vCPUs (AMD EPYC, Intel Xeon)."]}